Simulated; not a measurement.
{"material": "amorphous Lu₂Zn₂O₅ on Si", "family": "amorphous insulators on silicon, germanium and other cubic channels", "design": {"channel": "Si", "host": "Lu", "guest": "Zn", "share": 0.5, "nitrogen": 0}, "what": "one periodic stack of amorphous Lu₂Zn₂O₅ and Si(001), with two interfaces", "formula": "Lu28Zn28O86Si88", "method": "A stack is periodic, with two abrupt interfaces on Si(001), and has no native oxide, interlayer, hydrogen or fixed charge. The insulator has just enough extra anions to take the electrons of the faces' cut bonds. The insulator was melted and quenched between the faces by the learned potential PET-MAD, with every mass set to 25 u, under restraints that keep the channel whole, its back bonds free of anions, the anions apart and the film unpolarised. Then r²SCAN relaxed it for up to about eight steps at one k-point, with the channel's inner planes held, and lined up the two sides by the potentials at their atoms. The insulator's edges are medians over 6 cells of the glass alone, which PET-MAD quenched and r²SCAN relaxed. They are from PBE0 with 1/ε∞ of exact exchange, in one snapshot of PET-MAD's zero-point and 300 K vibrations. The channel's edges are HSE06's at r²SCAN's lattice, with the valence edge raised as spin–orbit coupling raises r²SCAN's. The code is our DFT code, but for the channel's lattice and spin–orbit shift and the glass's ε∞, which are VASP's.", "check_against_measurements": {"summary": "This method failed its check, against internal photoemission from one group on 12 channels and photoemission from seven groups on silicon. Between channels, a change in the insulator's conduction edge over the channel's valence edge was 0.68 eV off (root mean square), where 0.5 was allowed and predicting no change gives 0.70. A change of insulator was 0.69 eV off for electrons, against 0.64, and 0.87 for holes, against 0.92. Without silica, both were about twice as far off as predicting no change. Against internal photoemission, the conduction edges of insulators other than silica lay 0.5 eV too low on silicon, on average, and 0.5 eV too high on germanium. Barriers for holes were 0.7 eV too high on average, and Al₂O₃'s and HfO₂'s on silicon 0.9 to 2.3 eV too high. Nine of the alloy channels weren't compared, SiGe among them. The channel's gap, which the barrier for electrons subtracts, is unchecked, as are the density, the permittivity and the bonds.", "properties": {}}, "caveats": ["The potential feels no long-range field, and it sets where the ions near the interface end up, and so the interface's dipole. Melting eight pairs again in r²SCAN moved their mean barriers by up to 0.7 eV, and the standard errors leave that out.", "A stack has a gap if r²SCAN gives it over 0.3 eV at its one k-point. The others are averaged in, and the mean is unsound if they are the majority.", "By our own rule, a cell is partly crystallised if its cations' strongest Bragg peak is over half a perfect crystal's. Glassy ones have 0.15 to 0.4 of it, and some lie between.", "The hybrid's gaps of these glasses can miss those of real films by about 2 eV either way. Silica's is 9.9 eV against a measured 8.9 (Afanas'ev and Stesmans, 2000)."], "against_photoemission": "This very pair wasn't compared. In the check's LaLuO₃ on Si, the insulator's conduction edge over the channel's valence edge is 0.12 eV below one group's measured value, and the barrier for holes is 0.21 eV above what follows from that group's gap of the insulator. In the check's Lu₂O₃ on Si, the insulator's conduction edge over the channel's valence edge is 0.32 eV below one group's measured value, and the barrier for holes is 0.57 eV above what follows from that group's gap of the insulator. This design may miss by another amount.", "this_stack": {"electron_barrier_ev": 0.99, "hole_barrier_ev": 2.292, "r2scan_gap_at_one_k_point_ev": 0.111}, "mean_of_all_stacks": {"electron_barrier_ev": 0.753, "hole_barrier_ev": 2.529, "percent_with_a_gap": 60.0}, "partly_crystallised": false, "strongest_bragg_peak_of_the_cations": 0.234, "mean_atom_of_the_channel_faces": {"bonds_to_insulator_anions": 2.0, "bonds_to_insulator_cations": 0.0, "bonds_along_the_face": 0.0, "share_with_under_four_bonds": 0.0}, "largest_force_left_ev_angstrom": 0.472, "quench_ps": 15.0, "structure_from_learned_potential": {"lattice_angstrom": [[10.88, 0.0, 0.0], [0.0, 10.88, 0.0], [0.0, 0.0, 32.062]], "sites_fractional": [["Si", 0.9792, 0.9966, 0.4277], ["Si", 0.2707, 0.2615, 0.424], ["Si", 0.0173, 0.5165, 0.4286], ["Si", 0.2208, 0.7329, 0.431], ["Si", 0.5046, 0.0202, 0.4258], ["Si", 0.7148, 0.2288, 0.4205], ["Si", 0.4752, 0.475, 0.4229], ["Si", 0.7845, 0.7744, 0.4227], ["Si", 0.1231, 0.3736, 0.3848], ["Si", 0.3726, 0.1234, 0.379], ["Si", 0.1229, 0.8796, 0.3858], ["Si", 0.3675, 0.6291, 0.3859], ["Si", 0.6185, 0.3767, 0.3787], ["Si", 0.8724, 0.1294, 0.3823], ["Si", 0.6199, 0.8718, 0.3858], ["Si", 0.8808, 0.623, 0.382], ["Si", 0.9996, 0.2522, 0.3405], ["Si", 0.2464, 0.9964, 0.3399], ["Si", 0.0037, 0.7526, 0.3401], ["Si", 0.2482, 0.5002, 0.3412], ["Si", 0.4975, 0.2482, 0.3373], ["Si", 0.7465, 0.998, 0.3409], ["Si", 0.4977, 0.7479, 0.3418], ["Si", 0.7514, 0.5015, 0.3397], ["Si", 0.125, 0.125, 0.2969], ["Si", 0.375, 0.375, 0.2969], ["Si", 0.125, 0.625, 0.2969], ["Si", 0.375, 0.875, 0.2969], ["Si", 0.625, 0.125, 0.2969], ["Si", 0.875, 0.375, 0.2969], ["Si", 0.625, 0.625, 0.2969], ["Si", 0.875, 0.875, 0.2969], ["Si", 0.0, 0.0, 0.2545], ["Si", 0.25, 0.25, 0.2545], ["Si", 0.0, 0.5, 0.2545], ["Si", 0.25, 0.75, 0.2545], ["Si", 0.5, 0.0, 0.2545], ["Si", 0.75, 0.25, 0.2545], ["Si", 0.5, 0.5, 0.2545], ["Si", 0.75, 0.75, 0.2545], ["Si", 0.125, 0.375, 0.2121], ["Si", 0.375, 0.125, 0.2121], ["Si", 0.125, 0.875, 0.2121], ["Si", 0.375, 0.625, 0.2121], ["Si", 0.625, 0.375, 0.2121], ["Si", 0.875, 0.125, 0.2121], ["Si", 0.625, 0.875, 0.2121], ["Si", 0.875, 0.625, 0.2121], ["Si", 0.0, 0.25, 0.1697], ["Si", 0.25, 0.0, 0.1697], ["Si", 0.0, 0.75, 0.1697], ["Si", 0.25, 0.5, 0.1697], ["Si", 0.5, 0.25, 0.1697], ["Si", 0.75, 0.0, 0.1697], ["Si", 0.5, 0.75, 0.1697], ["Si", 0.75, 0.5, 0.1697], ["Si", 0.125, 0.125, 0.1272], ["Si", 0.375, 0.375, 0.1272], ["Si", 0.125, 0.625, 0.1272], ["Si", 0.375, 0.875, 0.1272], ["Si", 0.625, 0.125, 0.1272], ["Si", 0.875, 0.375, 0.1272], ["Si", 0.625, 0.625, 0.1272], ["Si", 0.875, 0.875, 0.1272], ["Si", 0.9969, 0.0005, 0.0852], ["Si", 0.2488, 0.2517, 0.0829], ["Si", 0.9942, 0.5031, 0.0838], ["Si", 0.2498, 0.7545, 0.0844], ["Si", 0.4983, 0.0001, 0.085], ["Si", 0.7523, 0.2523, 0.0821], ["Si", 0.502, 0.4954, 0.0835], ["Si", 0.7537, 0.7512, 0.0853], ["Si", 0.114, 0.3757, 0.041], ["Si", 0.378, 0.1236, 0.0407], ["Si", 0.1233, 0.8833, 0.0421], ["Si", 0.3756, 0.6254, 0.0437], ["Si", 0.6296, 0.378, 0.0368], ["Si", 0.8783, 0.1213, 0.0399], ["Si", 0.6269, 0.8744, 0.0448], ["Si", 0.8759, 0.6344, 0.0399], ["Si", 0.0165, 0.228, 0.994], ["Si", 0.2297, 0.0226, 0.9979], ["Si", 0.0256, 0.7401, 0.9974], ["Si", 0.2248, 0.5246, 0.0034], ["Si", 0.5217, 0.225, 0.9969], ["Si", 0.7268, 0.0134, 0.0002], ["Si", 0.5205, 0.7346, 0.0033], ["Si", 0.7342, 0.5341, 0.9954], ["O", 0.5204, 0.6206, 0.7066], ["Lu", 0.8476, 0.5136, 0.6033], ["Zn", 0.4664, 0.2902, 0.5915], ["Lu", 0.098, 0.1837, 0.8756], ["O", 0.252, 0.6135, 0.6721], ["O", 0.2536, 0.707, 0.9013], ["O", 0.0944, 0.8097, 0.8387], ["O", 0.6645, 0.32, 0.6918], ["Lu", 0.2992, 0.3876, 0.8219], ["Lu", 0.5606, 0.5539, 0.5699], ["O", 0.9671, 0.4678, 0.4741], ["O", 0.9052, 0.9105, 0.5508], ["O", 0.7087, 0.4562, 0.5292], ["O", 0.3767, 0.937, 0.6667], ["Zn", 0.5957, 0.1082, 0.8156], ["Lu", 0.8637, 0.3482, 0.7133], ["O", 0.0377, 0.0754, 0.6251], ["O", 0.7748, 0.727, 0.7015], ["O", 0.2723, 0.4618, 0.9608], ["Zn", 0.0135, 0.0571, 0.5303], ["O", 0.0055, 0.4873, 0.7136], ["O", 0.628, 0.1217, 0.9868], ["Zn", 0.9037, 0.9712, 0.8406], ["O", 0.1606, 0.5164, 0.8434], ["Zn", 0.3663, 0.2114, 0.6847], ["O", 0.4184, 0.4643, 0.6088], ["Lu", 0.8156, 0.4224, 0.8938], ["O", 0.1958, 0.2221, 0.7036], ["O", 0.6205, 0.6311, 0.9872], ["Lu", 0.1183, 0.8594, 0.7709], ["O", 0.8845, 0.6545, 0.5557], ["O", 0.6558, 0.4494, 0.8554], ["Lu", 0.3619, 0.6009, 0.7459], ["O", 0.9069, 0.2577, 0.8657], ["Zn", 0.729, 0.2713, 0.6344], ["O", 0.8644, 0.8783, 0.641], ["Lu", 0.0407, 0.496, 0.787], ["O", 0.247, 0.952, 0.9554], ["O", 0.4885, 0.1389, 0.7244], ["O", 0.8314, 0.8115, 0.8623], ["O", 0.2848, 0.7932, 0.7364], ["Zn", 0.7803, 0.9003, 0.7041], ["O", 0.6169, 0.1199, 0.4299], ["O", 0.733, 0.2855, 0.4671], ["O", 0.1712, 0.1156, 0.555], ["O", 0.9775, 0.0118, 0.8948], ["Lu", 0.3424, 0.1136, 0.5139], ["Zn", 0.6478, 0.1067, 0.7003], ["O", 0.6825, 0.1042, 0.6411], ["O", 0.7253, 0.04, 0.8543], ["O", 0.3999, 0.1579, 0.626], ["Zn", 0.275, 0.2816, 0.9511], ["O", 0.2196, 0.4645, 0.761], ["O", 0.9551, 0.2441, 0.9487], ["O", 0.774, 0.7144, 0.4688], ["O", 0.6262, 0.7196, 0.5348], ["Lu", 0.52, 0.3165, 0.8886], ["Zn", 0.2435, 0.5109, 0.902], ["Lu", 0.8622, 0.3322, 0.5146], ["O", 0.8899, 0.3442, 0.642], ["O", 0.4006, 0.6815, 0.571], ["O", 0.1751, 0.2345, 0.8151], ["O", 0.5393, 0.7541, 0.8759], ["Lu", 0.4034, 0.9578, 0.7416], ["Zn", 0.7149, 0.767, 0.6374], ["O", 0.2364, 0.1987, 0.4669], ["Zn", 0.0002, 0.0172, 0.6783], ["Lu", 0.1902, 0.4181, 0.6934], ["Lu", 0.6455, 0.8503, 0.8353], ["Lu", 0.5426, 0.4722, 0.6628], ["Lu", 0.0367, 0.267, 0.6019], ["O", 0.877, 0.8873, 0.4332], ["O", 0.6927, 0.2775, 0.9131], ["O", 0.3748, 0.3683, 0.4334], ["Lu", 0.5129, 0.5925, 0.8378], ["O", 0.264, 0.7832, 0.4751], ["O", 0.8874, 0.1758, 0.5567], ["O", 0.4651, 0.8134, 0.9667], ["O", 0.1265, 0.6308, 0.99], ["O", 0.7298, 0.463, 0.7525], ["O", 0.4662, 0.2551, 0.5321], ["Lu", 0.2489, 0.561, 0.6073], ["O", 0.1555, 0.1581, 0.984], ["O", 0.6698, 0.6052, 0.6225], ["O", 0.0044, 0.687, 0.7707], ["O", 0.6289, 0.3758, 0.6033], ["O", 0.5273, 0.9552, 0.7936], ["O", 0.9661, 0.6303, 0.6371], ["Lu", 0.2408, 0.0229, 0.6102], ["Lu", 0.9979, 0.7753, 0.5948], ["Lu", 0.1458, 0.8851, 0.9032], ["O", 0.2248, 0.0328, 0.8704], ["O", 0.1813, 0.8396, 0.6033], ["O", 0.6625, 0.6835, 0.7986], ["Lu", 0.097, 0.1689, 0.7578], ["O", 0.2253, 0.311, 0.896], ["O", 0.1389, 0.6448, 0.5559], ["Zn", 0.3123, 0.0976, 0.8248], ["O", 0.9605, 0.3177, 0.7734], ["Zn", 0.8626, 0.853, 0.9197], ["O", 0.2451, 0.024, 0.7717], ["O", 0.901, 0.5327, 0.8396], ["Zn", 0.9473, 0.7042, 0.8338], ["O", 0.7767, 0.969, 0.9546], ["O", 0.9343, 0.1541, 0.7118], ["O", 0.4433, 0.0018, 0.4703], ["O", 0.9679, 0.0192, 0.7879], ["O", 0.0117, 0.0553, 0.4714], ["O", 0.4552, 0.2135, 0.8337], ["O", 0.4063, 0.471, 0.8756], ["O", 0.1173, 0.6242, 0.4407], ["Zn", 0.4132, 0.7597, 0.9155], ["Zn", 0.8268, 0.0641, 0.7512], ["Zn", 0.0155, 0.5609, 0.5256], ["O", 0.5359, 0.4991, 0.4689], ["Zn", 0.5835, 0.3394, 0.5004], ["O", 0.4533, 0.2617, 0.9531], ["Lu", 0.2686, 0.7868, 0.5411], ["O", 0.3653, 0.6803, 0.8061], ["O", 0.376, 0.9534, 0.5595], ["O", 0.1678, 0.3921, 0.6266], ["Lu", 0.9677, 0.6826, 0.7016], ["Zn", 0.7516, 0.5225, 0.808], ["O", 0.8006, 0.5047, 0.9524], ["O", 0.7107, 0.1981, 0.7773], ["Zn", 0.5133, 0.0128, 0.6307], ["O", 0.0341, 0.8735, 0.7093], ["Lu", 0.8153, 0.0214, 0.5982], ["Lu", 0.8108, 0.1293, 0.911], ["Zn", 0.8425, 0.2534, 0.8121], ["Zn", 0.6652, 0.6387, 0.7391], ["Zn", 0.6703, 0.594, 0.4899], ["Lu", 0.5618, 0.3288, 0.7505], ["O", 0.631, 0.8992, 0.6037], ["O", 0.4071, 0.3854, 0.7015], ["O", 0.9717, 0.4145, 0.5612], ["O", 0.9981, 0.7949, 0.9511], ["Zn", 0.2936, 0.7839, 0.674], ["Zn", 0.7947, 0.7849, 0.5269], ["Zn", 0.2267, 0.6865, 0.8404], ["Zn", 0.5171, 0.8345, 0.5625], ["O", 0.4632, 0.4577, 0.7868]]}, "structure_after_r2scan": {"lattice_angstrom": [[10.88, 0.0, 0.0], [0.0, 10.88, 0.0], [0.0, 0.0, 32.062]], "sites_fractional": [["Si", 0.9722, 0.0034, 0.4285], ["Si", 0.2726, 0.2574, 0.4262], ["Si", 0.0203, 0.5157, 0.4291], ["Si", 0.2223, 0.7336, 0.4317], ["Si", 0.5084, 0.0164, 0.4246], ["Si", 0.715, 0.2279, 0.4209], ["Si", 0.4765, 0.4719, 0.4256], ["Si", 0.7872, 0.7731, 0.4229], ["Si", 0.1251, 0.3708, 0.3854], ["Si", 0.3729, 0.1222, 0.3792], ["Si", 0.1223, 0.8827, 0.3874], ["Si", 0.3702, 0.6281, 0.387], ["Si", 0.6191, 0.3777, 0.3794], ["Si", 0.8703, 0.1308, 0.3807], ["Si", 0.6229, 0.8696, 0.3846], ["Si", 0.8827, 0.6214, 0.3818], ["Si", 0.0007, 0.2526, 0.3404], ["Si", 0.2458, 0.9962, 0.3403], ["Si", 0.0049, 0.7541, 0.3412], ["Si", 0.2494, 0.4997, 0.3423], ["Si", 0.4977, 0.2484, 0.3385], ["Si", 0.7465, 0.9975, 0.3407], ["Si", 0.4976, 0.7468, 0.3418], ["Si", 0.7514, 0.5014, 0.3399], ["Si", 0.125, 0.125, 0.2969], ["Si", 0.375, 0.375, 0.2969], ["Si", 0.125, 0.625, 0.2969], ["Si", 0.375, 0.875, 0.2969], ["Si", 0.625, 0.125, 0.2969], ["Si", 0.875, 0.375, 0.2969], ["Si", 0.625, 0.625, 0.2969], ["Si", 0.875, 0.875, 0.2969], ["Si", 0.0, 0.0, 0.2545], ["Si", 0.25, 0.25, 0.2545], ["Si", 0.0, 0.5, 0.2545], ["Si", 0.25, 0.75, 0.2545], ["Si", 0.5, 0.0, 0.2545], ["Si", 0.75, 0.25, 0.2545], ["Si", 0.5, 0.5, 0.2545], ["Si", 0.75, 0.75, 0.2545], ["Si", 0.125, 0.375, 0.2121], ["Si", 0.375, 0.125, 0.2121], ["Si", 0.125, 0.875, 0.2121], ["Si", 0.375, 0.625, 0.2121], ["Si", 0.625, 0.375, 0.2121], ["Si", 0.875, 0.125, 0.2121], ["Si", 0.625, 0.875, 0.2121], ["Si", 0.875, 0.625, 0.2121], ["Si", 0.0, 0.25, 0.1697], ["Si", 0.25, 0.0, 0.1697], ["Si", 0.0, 0.75, 0.1697], ["Si", 0.25, 0.5, 0.1697], ["Si", 0.5, 0.25, 0.1697], ["Si", 0.75, 0.0, 0.1697], ["Si", 0.5, 0.75, 0.1697], ["Si", 0.75, 0.5, 0.1697], ["Si", 0.125, 0.125, 0.1272], ["Si", 0.375, 0.375, 0.1272], ["Si", 0.125, 0.625, 0.1272], ["Si", 0.375, 0.875, 0.1272], ["Si", 0.625, 0.125, 0.1272], ["Si", 0.875, 0.375, 0.1272], ["Si", 0.625, 0.625, 0.1272], ["Si", 0.875, 0.875, 0.1272], ["Si", 0.9974, 0.9999, 0.0853], ["Si", 0.249, 0.2509, 0.0831], ["Si", 0.9956, 0.5024, 0.084], ["Si", 0.2503, 0.7538, 0.0848], ["Si", 0.4993, 0.9997, 0.0852], ["Si", 0.7527, 0.2516, 0.0824], ["Si", 0.5025, 0.4954, 0.0838], ["Si", 0.7547, 0.7504, 0.0858], ["Si", 0.1159, 0.3752, 0.0409], ["Si", 0.3784, 0.1234, 0.0409], ["Si", 0.1244, 0.8827, 0.0425], ["Si", 0.3771, 0.6263, 0.044], ["Si", 0.6302, 0.3774, 0.0374], ["Si", 0.8793, 0.1216, 0.0399], ["Si", 0.6284, 0.8738, 0.0454], ["Si", 0.8776, 0.6342, 0.0404], ["Si", 0.0188, 0.2281, 0.9943], ["Si", 0.2309, 0.0217, 0.9988], ["Si", 0.028, 0.7387, 0.9982], ["Si", 0.2281, 0.5249, 0.0041], ["Si", 0.5241, 0.2243, 0.9979], ["Si", 0.7285, 0.0124, 0.0009], ["Si", 0.5234, 0.7341, 0.0039], ["Si", 0.7355, 0.5331, 0.9972], ["O", 0.5277, 0.6202, 0.7075], ["Lu", 0.8365, 0.5101, 0.6015], ["Zn", 0.463, 0.2861, 0.5917], ["Lu", 0.1034, 0.1831, 0.8773], ["O", 0.2612, 0.6038, 0.6741], ["O", 0.2616, 0.7071, 0.9008], ["O", 0.1014, 0.8064, 0.8384], ["O", 0.6672, 0.3482, 0.6912], ["Lu", 0.3077, 0.3842, 0.8215], ["Lu", 0.5537, 0.5453, 0.5676], ["O", 0.9726, 0.4638, 0.4743], ["O", 0.8982, 0.903, 0.5509], ["O", 0.7178, 0.4451, 0.5303], ["O", 0.3838, 0.935, 0.6686], ["Zn", 0.5998, 0.1064, 0.8153], ["Lu", 0.8656, 0.3478, 0.7145], ["O", 0.079, 0.0903, 0.6282], ["O", 0.7806, 0.7231, 0.6995], ["O", 0.279, 0.4649, 0.9614], ["Zn", 0.0115, 0.0403, 0.5302], ["O", 0.0122, 0.4791, 0.7137], ["O", 0.6283, 0.1191, 0.9879], ["Zn", 0.9099, 0.9704, 0.8413], ["O", 0.1727, 0.5169, 0.8429], ["Zn", 0.3744, 0.2014, 0.6853], ["O", 0.411, 0.4604, 0.6066], ["Lu", 0.8245, 0.4176, 0.8965], ["O", 0.2059, 0.2155, 0.707], ["O", 0.6218, 0.6291, 0.9879], ["Lu", 0.1139, 0.8567, 0.7714], ["O", 0.8842, 0.6501, 0.5558], ["O", 0.664, 0.4479, 0.8572], ["Lu", 0.3651, 0.6021, 0.745], ["O", 0.9119, 0.2529, 0.8662], ["Zn", 0.715, 0.268, 0.6387], ["O", 0.879, 0.895, 0.6398], ["Lu", 0.0478, 0.4918, 0.7886], ["O", 0.2494, 0.95, 0.9564], ["O", 0.5015, 0.1287, 0.7234], ["O", 0.8383, 0.8109, 0.8625], ["O", 0.2757, 0.7916, 0.7343], ["Zn", 0.8216, 0.8962, 0.7034], ["O", 0.6167, 0.1192, 0.4295], ["O", 0.7381, 0.2807, 0.4675], ["O", 0.182, 0.0343, 0.5476], ["O", 0.9823, 0.0087, 0.8958], ["Lu", 0.3515, 0.0937, 0.5137], ["Zn", 0.6565, 0.0636, 0.7038], ["O", 0.6766, 0.0987, 0.6438], ["O", 0.7304, 0.0391, 0.8538], ["O", 0.3982, 0.1532, 0.6254], ["Zn", 0.2807, 0.2848, 0.9526], ["O", 0.2265, 0.4627, 0.7613], ["O", 0.9585, 0.2445, 0.9485], ["O", 0.7747, 0.7093, 0.4681], ["O", 0.6275, 0.7067, 0.5337], ["Lu", 0.5274, 0.315, 0.8892], ["Zn", 0.2501, 0.5104, 0.9022], ["Lu", 0.8746, 0.3173, 0.5145], ["O", 0.8802, 0.3449, 0.6426], ["O", 0.3964, 0.6767, 0.5689], ["O", 0.1808, 0.2328, 0.8164], ["O", 0.5466, 0.7511, 0.8752], ["Lu", 0.4029, 0.9516, 0.7424], ["Zn", 0.7083, 0.7598, 0.643], ["O", 0.242, 0.1914, 0.469], ["Zn", 0.0083, 0.0218, 0.6759], ["Lu", 0.2005, 0.41, 0.6945], ["Lu", 0.6524, 0.8489, 0.835], ["Lu", 0.5369, 0.4762, 0.6618], ["Lu", 0.0271, 0.2728, 0.6079], ["O", 0.8767, 0.8881, 0.4338], ["O", 0.6989, 0.2753, 0.9147], ["O", 0.3731, 0.3673, 0.4344], ["Lu", 0.5215, 0.589, 0.8372], ["O", 0.2642, 0.7839, 0.4761], ["O", 0.895, 0.1663, 0.5598], ["O", 0.4714, 0.814, 0.9667], ["O", 0.1288, 0.6298, 0.9906], ["O", 0.7415, 0.4612, 0.7558], ["O", 0.4707, 0.2409, 0.5324], ["Lu", 0.2464, 0.565, 0.6081], ["O", 0.1558, 0.1557, 0.9846], ["O", 0.6615, 0.6033, 0.6204], ["O", 0.0061, 0.6806, 0.7709], ["O", 0.6239, 0.3712, 0.6028], ["O", 0.5303, 0.9533, 0.7938], ["O", 0.9556, 0.6292, 0.6367], ["Lu", 0.2519, 0.0115, 0.6122], ["Lu", 0.9977, 0.7732, 0.5958], ["Lu", 0.151, 0.8817, 0.904], ["O", 0.2288, 0.0311, 0.8718], ["O", 0.1897, 0.8198, 0.6152], ["O", 0.6729, 0.6813, 0.799], ["Lu", 0.1008, 0.1655, 0.7597], ["O", 0.2276, 0.3126, 0.8975], ["O", 0.1351, 0.6554, 0.5565], ["Zn", 0.318, 0.0931, 0.8262], ["O", 0.9655, 0.3141, 0.7748], ["Zn", 0.8672, 0.853, 0.9204], ["O", 0.2463, 0.0182, 0.7733], ["O", 0.9125, 0.5289, 0.8425], ["Zn", 0.9558, 0.6999, 0.8366], ["O", 0.7782, 0.9674, 0.9553], ["O", 0.9388, 0.1543, 0.7113], ["O", 0.4495, 0.9896, 0.469], ["O", 0.9724, 0.0157, 0.7877], ["O", 0.9892, 0.0746, 0.4716], ["O", 0.4603, 0.2108, 0.8344], ["O", 0.4131, 0.4689, 0.875], ["O", 0.1194, 0.6243, 0.4401], ["Zn", 0.4217, 0.7597, 0.9155], ["Zn", 0.8322, 0.0661, 0.7521], ["Zn", 0.0168, 0.5589, 0.5269], ["O", 0.5395, 0.4914, 0.4715], ["Zn", 0.5907, 0.3293, 0.5031], ["O", 0.4584, 0.2613, 0.9535], ["Lu", 0.2675, 0.7957, 0.5418], ["O", 0.377, 0.6841, 0.8045], ["O", 0.3977, 0.9456, 0.563], ["O", 0.1636, 0.3958, 0.6278], ["Lu", 0.9726, 0.6696, 0.702], ["Zn", 0.7631, 0.522, 0.8109], ["O", 0.8036, 0.5032, 0.9543], ["O", 0.716, 0.1975, 0.7767], ["Zn", 0.514, 0.0061, 0.6316], ["O", 0.0157, 0.8731, 0.7108], ["Lu", 0.7963, 0.0121, 0.5964], ["Lu", 0.814, 0.1254, 0.9116], ["Zn", 0.8436, 0.255, 0.8132], ["Zn", 0.6743, 0.6329, 0.7398], ["Zn", 0.6839, 0.58, 0.4905], ["Lu", 0.5688, 0.3269, 0.7488], ["O", 0.6344, 0.887, 0.6061], ["O", 0.4107, 0.3778, 0.7009], ["O", 0.9742, 0.4104, 0.5612], ["O", 0.0019, 0.7917, 0.9514], ["Zn", 0.2804, 0.7849, 0.672], ["Zn", 0.7921, 0.7775, 0.527], ["Zn", 0.2393, 0.6874, 0.8399], ["Zn", 0.5239, 0.8195, 0.5636], ["O", 0.4703, 0.4554, 0.7859]]}, "definitions": "The barrier for holes is the channel's valence edge less the insulator's, and that for electrons is the insulator's conduction edge less the channel's. By our own rule, the glass's valence edge passes over one filled level for every 20 anions, which in oxides usually puts it 0.2 to 0.7 eV under the highest, and with nitrogen can put it further. Its conduction edge passes over up to as many empty levels that are spread over fewer than ten atoms.", "run_times": ["r²SCAN and HSE06 on the channel's crystal in our DFT code (8 atoms): 26 s on 16 vCPUs (Intel Xeon).", "melt, quench and vibrations of the glass with PET-MAD, 6 runs (117 atoms): 1,003 to 3,613 s each on 4 vCPUs (AMD EPYC, Intel Xeon).", "r²SCAN relaxation of the glass in our DFT code, 6 runs (117 atoms): 285 to 1,067 s each on 16 vCPUs (AMD EPYC, Intel Xeon).", "levels of the glass in our DFT code, once with HSE06 and twice with dielectric-dependent PBE0, 6 runs (117 atoms): 685 to 1,386 s each on 16 vCPUs (AMD EPYC, Intel Xeon).", "melt and quench of the insulator on the channel with PET-MAD, 10 runs (230 atoms): 539 to 2,230 s each on 16 vCPUs (AMD EPYC, Intel Xeon).", "r²SCAN relaxation of the stack in our DFT code, 10 runs (230 atoms): 140 to 418 s each on 16 vCPUs (AMD EPYC, Intel Xeon)."]}